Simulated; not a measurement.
{"formula": "EuNiB3O7", "space_group": "Cmme", "property": "relaxed structure and formation energy", "method": {"name": "r²SCAN+U (U = 2.4 eV on Ni)", "program": "dft", "known_error": "On oxides and halides with a U in our tests, it missed measured formation enthalpies by 0.03 eV per atom and volumes by 1% on average. Its competing phases and elements may have used any of our builds. Put on one zero, their energies agreed within 0.13 meV per atom in nine of ten, but about one magnetic run in fifty ended in another state."}, "notes": ["A learned potential took the relaxation's first steps, and DFT finished it. No distortion of lower symmetry was looked for, except any that an order of spins or orbitals brings, so the crystal may be unstable against one.", "The hull is built from a list of measured and predicted phases of these elements, in the same method. Most of those were relaxed by a learned potential and then loosely by DFT, which in a few left the potential's cell as it was.", "The energies of the metals with a U, and of O₂, F₂ and Cl₂, each have a shift that is fitted to measured formation enthalpies.", "The states at the Fermi level are averaged over about 0.1 eV.", "A label such as B1 counts that element's sites, in the structure's order.", "Our list of phases has no other structure of this formula, so none was compared.", "r²SCAN can make the volume of a compound of divalent Eu 5% too small. It also binds trivalent Eu too weakly, by about 0.6 eV for each Eu atom beyond its usual error, in our test against measurement.", "r²SCAN+U can choose the wrong magnetic order, or give one to a crystal that really has none."], "caution": "Some of these results are doubtful; see the notes after them.", "values": {"formation_energy_eV_per_atom": -2.643, "energy_above_hull_meV_per_atom": 0, "band_gap_eV": 0.0, "states_at_fermi_level_per_eV_per_atom": 0.22, "unenhanced_sommerfeld_coefficient_mJ_per_K2_per_mol_of_atoms": 0.51, "density_g_per_cm3": 5.55, "volume_Å3_per_atom": 8.86, "magnetic_order": "ferromagnetic", "kind_of_order_is_decided_in_this_method": false, "net_moment_μB_per_formula_unit": 8.0, "dimensions_of_bonding": 3, "is_polar": false, "nearest_neighbours_Å": {"B–O": 1.41, "Ni–O": 1.96, "Eu–O": 2.47}, "neighbours": {"Eu": "10 O (2 at 2.47, 4 at 2.59 and 4 at 2.62 Å)", "Ni": "6 O (2 at 1.96 and 4 at 2.06 Å) [NiO₆ octahedron, angles 70 to 110°]", "B1 and B2": "4 O at 1.41 to 1.52 Å", "O1": "2 B at 1.47 Å (131° apart) and 2 Eu at 2.47 Å", "O2": "1 B at 1.41 Å, 1 Ni at 1.96 Å (B–O–Ni 120°) and 2 Eu at 2.59 Å", "O3": "2 B at 1.47 and 1.52 Å (118° apart), 1 Ni at 2.06 Å and 1 Eu at 2.62 Å"}, "shortest_distances_of_other_pairs_Å": {"Eu–Ni": 3.55, "Eu–Eu": 3.98, "Ni–Ni": 3.98}, "lowest_mixture_of_other_formulas": [{"formula": "Eu3B8O16", "space_group": "P-1", "share_of_atoms": 0.75, "formation_energy_eV_per_atom": -2.968, "structure_is_by_analogy": true}, {"formula": "Ni3O2(BO3)", "space_group": "P2/m", "share_of_atoms": 0.25, "formation_energy_eV_per_atom": -1.608, "structure_is_by_analogy": true}], "energy_above_that_mixture_meV_per_atom": -15}, "structure": {"cell": {"a": 7.953, "b": 11.764, "c": 4.546}, "sites": [["Eu", "4e", 0.25, 0.25, 0], ["Ni", "4c", 0, 0, 0], ["B", "4b", 0.25, 0, 0.5], ["B", "8m", 0, 0.1364, 0.4573], ["O", "4g", 0, 0.25, 0.3228], ["O", "8m", 0, 0.1408, 0.7677], ["O", "16o", 0.1481, 0.0761, 0.3144]], "relaxed_in": "r²SCAN+U (U = 2.4 eV on Ni)", "before_relaxation": {"source": "a guess, made by putting other elements into another crystal's structure, and relaxing or resizing it with learned potentials", "space_group": "Cmme", "cell": {"a": 7.951, "b": 11.734, "c": 4.532}, "sites": [["Eu", "4e", 0.25, 0.25, 0], ["Ni", "4c", 0, 0, 0], ["B", "4b", 0.25, 0, 0.5], ["B", "8m", 0, 0.1364, 0.4567], ["O", "4g", 0, 0.25, 0.3186], ["O", "8m", 0, 0.1404, 0.7677], ["O", "16o", 0.1479, 0.0759, 0.3134]]}}, "notes_on_the_results": {"notes": ["Opposed spins lay about as low or lower in the rougher runs, and that order may not have been relaxed in the structure by which parallel spins then gained, so the kind of order isn't decided.", "Through its 10 O, Eu shares faces with 2 Eu, edges with 4 Ni and 4 B, and corners with 8 B. Through its 6 O, Ni shares edges with 4 Eu and 2 B, and corners with 6 B. Through its 4 O, B1 shares corners with 4 Eu, 4 Ni and 4 B (B–O–B 118°). Through its 4 O, B2 shares edges with 2 Eu and 1 Ni, and corners with 2 Eu, 1 Ni and 3 B (B–O–B 118 to 131°).", "The formation energy is relative to distorted bcc Eu (antiferromagnetic in r²SCAN), Ni's fitted energy, α-rhombohedral B and O₂'s fitted energy.", "The relaxed crystal is itself among the listed phases, one built by analogy with a form of LaNiB₃O₇.", "Its Eu has a moment of about 6 μB, which marks it as trivalent, or nearly so. The real trivalent ion has no moment in its ground state, since its orbital moment, which is left out here, cancels its spin. r²SCAN+U also puts its one empty majority-spin 4f level at or just above the Fermi level, which closes any real gap or makes it far too narrow.", "Occupations of the d shells' natural orbitals, out of 1 for each spin, with U = 2.4 eV on Ni: Ni, majority 1.00 × 4, 0.94 and minority 1.00 × 2, 0.99, 0.18, 0.15.", "The electrons with a U may settle in several states, and this is the lowest that a search found in this cell.", "Its Fermi level lies about 0.3 eV below a gap of about 3.2 eV, with 2 holes between them for every 24 atoms. r²SCAN puts europium's filled 4f states too high, which often closes a gap, and then makes its magnetic order unreliable. In that functional the crystal's electrons nearly fill whole bands, so the real one may well be a semiconductor."]}, "run_times": {"relaxation_and_ground_state": ["The learned potential PET-OMat, first guess at the structure, which DFT may not use (24 atoms): 9 s on 4 vCPUs (Intel Xeon).", "r²SCAN+U single point, 2 runs (24 atoms, 54 k-points, spin-polarised): 24 to 27 s each on 4 vCPUs (Intel Xeon).", "r²SCAN+U single point, 41 runs (spin-polarised): from 6 s (24 atoms, 120 k-points, light settings) to 3.2 min (48 atoms, 120 k-points, light settings) on 16 vCPUs, summing to 39 min.", "r²SCAN+U search for the lowest filling of the orbitals, 2 runs (spin-polarised, light settings): 84 s (48 atoms, 6 k-points) and 8.8 min (24 atoms, 12 k-points) on 4 vCPUs (Intel Xeon).", "r²SCAN+U relaxation, 7 runs (spin-polarised): from 33 s (24 atoms, 192 k-points, 6 steps) to 7.0 min (48 atoms, 100 k-points, 7 steps) on 16 vCPUs, summing to 18 min.", "r²SCAN+U single point with band energies, 2 runs (24 atoms, 539 k-points, spin-polarised): 34 s (bands at 8 k-points) and 37 s (bands at 168 k-points) on 16 vCPUs (Intel Xeon).", "Together these used 16 vCPU-hours."]}}